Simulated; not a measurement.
{"formula": "BaLa2In2S7", "space_group": "Pbam", "property": "relaxed structure and ground state", "method": {"name": "PBEsol", "program": "dft", "in_general": "The crystal is relaxed with density functional theory in a plane-wave PAW code, using PBEsol, a GGA functional, with spin. DFT starts from a learned potential's guess (PET-MAD or PET-OMat) where that lies near the starting structure, and from the starting structure too where the guess goes far. A few collinear magnetic orders are tried wherever a moment survives, and the relaxation keeps the starting symmetry unless such an order lowers it. All this is at 0 K, for perfectly ordered crystals, without zero-point energy, spin–orbit coupling, a Hubbard U or long-range dispersion forces."}, "values": {"volume_Å3_per_atom": 23.73, "density_g_per_cm3": 5.07, "formation_energy_eV_per_atom": -1.595, "band_gap_eV": 1.14, "least_direct_gap_eV": 1.14, "magnetic_order": "none"}, "structure": {"cell": {"a": 11.488, "b": 12.256, "c": 4.046}, "sites": [["Ba", "2a", 0, 0, 0], ["La", "4g", 0.1205, 0.3559, 0], ["In", "4h", 0.2087, 0.6233, 0.5], ["S", "2d", 0, 0.5, 0.5], ["S", "4g", 0.1384, 0.7199, 0], ["S", "4h", 0.0826, 0.1947, 0.5], ["S", "4h", 0.2119, 0.936, 0.5]], "relaxed_in": "PBEsol", "starting_structure": "a calculated one from the Open Quantum Materials Database", "before_relaxation": {"space_group": "Pbam", "cell": {"a": 11.69, "b": 12.489, "c": 4.09}, "sites": [["Ba", "2a", 0, 0, 0], ["La", "4g", 0.1188, 0.3562, 0], ["In", "4h", 0.2098, 0.622, 0.5], ["S", "2d", 0, 0.5, 0.5], ["S", "4g", 0.1402, 0.7166, 0], ["S", "4h", 0.0841, 0.1959, 0.5], ["S", "4h", 0.2139, 0.9366, 0.5]]}}, "notes_on_the_results": {"notes": ["Relaxed BaLa₂In₂S₇: space group Pbam, 24 atoms in the primitive cell, 23.73 Å³ per atom, 5.07 g/cm³", "Neighbours: Ba has 10 S (4 at 3.26, 4 at 3.27 and 2 at 3.78 Å). La has 8 S at 2.86 to 3.23 Å. In has 5 S at 2.47 to 2.83 Å. S1 has 2 In at 2.83 Å and 4 La at 3.02 Å. S2 has 2 In at 2.48 Å (109° apart), 2 La at 3.12 and 3.23 Å and 1 Ba at 3.78 Å. S3 and S4 have 1 In at 2.47 to 2.55 Å, 2 La at 2.86 to 2.96 Å and 2 Ba at 3.26 to 3.27 Å. The shortest La–In distance is 3.98 Å.", "Formation energy: −1.595 eV per atom, from bcc Ba (space group Im-3m), double hcp La (space group P6_3/mmc), tetragonal In (space group I4/mmm) and orthorhombic S₈ (space group Fddd).", "Magnetism: no moments survive from a start with parallel spins.", "Band gap (PBEsol): 1.14 eV, direct, at Γ."]}, "run_times": {"this_calculation": ["The learned potential PET-MAD, first guess at the structure, which DFT may not use (24 atoms): 12 s on 4 vCPUs (AMD EPYC).", "PBEsol single point, 2 runs (24 atoms): 20 s (84 k-points) and 34 s (20 k-points, spin-polarised) on 4 vCPUs.", "PBEsol relaxation (24 atoms, 20 k-points, 7 steps): 44 s on 4 vCPUs (Intel Xeon).", "PBEsol single point with band energies (24 atoms, 20 k-points, bands at 42 k-points): 14 s on 16 vCPUs (Intel Xeon).", "PBEsol single point with band energies (24 atoms, 20 k-points, bands at 4 k-points): 13 s on 4 vCPUs (Intel Xeon).", "Together these used 12 vCPU-minutes."]}}